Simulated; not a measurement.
{"formula": "AcZnAsO", "space_group": "P4/nmm", "property": "relaxed structure and formation energy", "method": {"name": "r²SCAN", "program": "dft", "known_error": "On compounds other than oxides and halides in our tests, it missed measured formation enthalpies by 0.06 eV per atom and volumes by 1.6% on average."}, "notes": ["A learned potential took the relaxation's first steps, and DFT finished it. No distortion of lower symmetry was looked for, except any that an order of spins or orbitals brings, so the crystal may be unstable against one.", "The values with spin–orbit coupling rest on a further run, with no atom moved. All the others leave it out.", "The hull is built from a list of measured and predicted phases of these elements, in the same method. Most of those were relaxed by a learned potential and then loosely by DFT, which in a few left the potential's cell as it was.", "The formation energy is relative to fcc Ac, hcp Zn, black As (not its usual form) and O₂ molecules.", "Our list of phases has no other structure of this formula, so none was compared.", "Actinium has no stable isotope, so this crystal is radioactive.", "With spin–orbit coupling a gap in r²SCAN is usually too narrow, so it needn't be nearer the real one than the gap without."], "caution": "Some of these results are doubtful; see the notes after them.", "values": {"formation_energy_eV_per_atom": -2.07, "energy_above_hull_meV_per_atom": 0, "cohesive_energy_eV_per_atom": 4.75, "band_gap_eV": 0.69, "gap_is_direct": true, "least_direct_gap_eV": 0.69, "density_g_per_cm3": 7.8, "volume_Å3_per_atom": 20.4, "magnetic_order": "none", "formation_energy_with_spin_orbit_eV_per_atom": -2.068, "band_gap_with_spin_orbit_eV": 0.56, "least_direct_gap_with_spin_orbit_eV": 0.56, "dimensions_of_bonding": 3, "is_polar": false, "nearest_neighbours_Å": {"Ac–O": 2.46, "Zn–As": 2.57}, "neighbours": {"Ac": "4 O at 2.46 Å and 4 As at 3.50 Å [AcO₄As₄ square antiprism]", "Zn": "4 As at 2.57 Å and 4 Zn at 2.96 Å [ZnAs₄ tetrahedron]", "As": "4 Zn at 2.57 Å and 4 Ac at 3.50 Å", "O": "4 Ac at 2.46 Å"}, "shortest_distances_of_other_pairs_Å": {"Ac–Ac": 3.94, "Ac–Zn": 3.96}, "lowest_mixture_of_other_formulas": [{"formula": "AcZn3As3", "space_group": "Pnma", "share_of_atoms": 0.583, "formation_energy_eV_per_atom": -0.718, "structure_is_by_analogy": true}, {"formula": "Ac2O3", "space_group": "P-3m1", "share_of_atoms": 0.417, "formation_energy_eV_per_atom": -3.6, "structure_is_from": "the Materials Project"}], "energy_above_that_mixture_meV_per_atom": -151}, "structure": {"origin_choice": 2, "cell": {"a": 4.181, "c": 9.337}, "sites": [["Ac", "2c", 0.25, 0.25, 0.3608], ["Zn", "2a", 0.75, 0.25, 0], ["As", "2c", 0.25, 0.25, 0.8393], ["O", "2b", 0.75, 0.25, 0.5]], "relaxed_in": "r²SCAN", "before_relaxation": {"source": "a calculated one from the Open Quantum Materials Database", "space_group": "P4/nmm", "origin_choice": 2, "cell": {"a": 4.184, "c": 9.319}, "sites": [["Ac", "2c", 0.25, 0.25, 0.3602], ["Zn", "2a", 0.75, 0.25, 0], ["As", "2c", 0.25, 0.25, 0.8357], ["O", "2b", 0.75, 0.25, 0.5]]}}, "notes_on_the_results": {"notes": ["With a gap as narrow as this crystal's, r²SCAN can put the wrong valley lowest, as it does in Ge.", "Through its 4 As and 4 O, Ac shares faces with 4 Ac, edges with 4 Ac and 4 Zn, and corners with 4 Ac and 8 Zn. Through its 4 As, Zn shares edges with 4 Ac and 4 Zn, and corners with 8 Ac and 4 Zn (Zn–As–Zn 109°).", "The relaxed crystal is itself among the listed phases, one built by analogy with a form of LaZnAsO.", "No moments survive from a start with parallel spins.", "The band gap is direct, at Γ.", "At its size, the gap in r²SCAN is typically 20 to 40% too narrow, by our tests, and can be under half the real one."]}, "run_times": {"relaxation_and_ground_state": ["The learned potential PET-MAD, first guess at the structure, which DFT may not use (8 atoms): 10 s on 4 vCPUs (AMD EPYC).", "r²SCAN single point, 3 runs (8 atoms): from 12 s (72 k-points) to 30 s (64 k-points, spin-polarised) on 4 vCPUs (Intel Xeon), summing to 66 s.", "r²SCAN relaxation (8 atoms, 128 k-points, 6 steps): 89 s on 4 vCPUs (Intel Xeon).", "r²SCAN single point with band energies, 2 runs (8 atoms, 128 k-points): 14 s (bands at 3 k-points) and 37 s (bands at 91 k-points) on 4 vCPUs (Intel Xeon).", "r²SCAN+SOC single point with band energies (8 atoms, 72 k-points, bands at 8 k-points): 93 s on 4 vCPUs (Intel Xeon).", "r²SCAN+SOC single point with band energies (8 atoms, 72 k-points, with a search for the band edges over many further k-points): 52 s on 16 vCPUs (AMD EPYC).", "Together these used 34 vCPU-minutes."]}}